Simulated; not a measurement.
{"formula": "Sc6GaAl2", "space_group": "P4_2/mnm", "property": "altermagnetism and spin splitting", "method": {"name": "r²SCAN", "program": "dft", "known_error": "Its classing of a given order agreed with a second analysis for all 137 antiferromagnets in our tests, so it is as sure as the calculated order and structure."}, "caution": "The crystal's structure or ground state is in some doubt; see the notes after the results.", "values": {"is_altermagnet": false, "largest_spin_moment_within_a_sphere_μB": 0.17}, "structure": {"cell": {"a": 9.1, "c": 4.614}, "sites": [["Sc", "4f", 0.3724, 0.3724, 0], ["Sc", "8i", 0.0237, 0.3122, 0], ["Ga", "2a", 0, 0, 0], ["Al", "4g", 0.2983, 0.7017, 0]], "relaxed_in": "r²SCAN", "starting_structure": "a calculated one from the Alexandria database"}, "ground_state": {"method": "r²SCAN", "program": "dft", "energy_above_hull_meV_per_atom": 65, "magnetic_order": "antiferromagnetic", "kind_of_order_is_decided_in_this_method": false}, "notes_on_the_results": {"notes": ["In the calculated order, spins are parallel out to 3.17 Å, and opposed in half of the Sc1–Sc2 pairs at 3.22 Å and in all of the Sc1–Sc1 pairs at 3.28 Å. An element's sites are numbered as they come in the structure. The real crystal's pattern can be another.", "It isn't an altermagnet, since an inversion takes one spin's atoms to the other's, which makes the two spins' bands the same at every k-point. None of the orders that were searched is one.", "The remaining notes are on the crystal's structure and ground state.", "The magnetic order is undecided, since the lowest states are too close to rank with confidence. DFT often gives a metal weak moments that the real one lacks, so this one's may not be real."]}}